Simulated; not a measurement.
{"formula": "Rh2NbSi", "space_group": "P4/mmm", "property": "relaxed structure and formation energy", "method": {"name": "r²SCAN", "program": "dft", "known_error": "On alloys and other crystals with few anions or none in our tests, it missed measured formation enthalpies by 0.05 eV per atom and volumes by 1.5% on average. Its competing phases and elements may have used any of our builds. Put on one zero, their energies agreed within 0.13 meV per atom in nine of ten, but about one magnetic run in fifty ended in another state."}, "notes": ["A learned potential took the relaxation's first steps, and DFT finished it. No distortion of lower symmetry was looked for, except any that an order of spins or orbitals brings, so the crystal may be unstable against one.", "The hull is built from a list of measured and predicted phases of these elements, in the same method. Most of those were relaxed by a learned potential and then loosely by DFT, which in a few left the potential's cell as it was.", "In our tests the cohesive energies of 22 transition metals missed by 0.4 eV per atom on average, and a compound carries its elements' errors in proportion.", "The states at the Fermi level are averaged over about 0.1 eV.", "The formation energy is relative to fcc Rh, bcc Nb and diamond Si.", "Our list of phases has no other structure of this formula, so none was compared."], "values": {"formation_energy_eV_per_atom": -0.73, "energy_above_hull_meV_per_atom": 90, "cohesive_energy_eV_per_atom": 6.23, "band_gap_eV": 0.0, "states_at_fermi_level_per_eV_per_atom": 0.4, "unenhanced_sommerfeld_coefficient_mJ_per_K2_per_mol_of_atoms": 0.95, "density_g_per_cm3": 9.67, "volume_Å3_per_atom": 14.03, "magnetic_order": "none", "dimensions_of_bonding": 3, "is_polar": false, "nearest_neighbours_Å": {"Rh–Si": 2.46, "Nb–Nb": 2.83}, "neighbours": {"Rh": "4 Si at 2.46 Å, 5 Rh (4 at 2.83 and 1 at 2.88 Å) and 4 Nb at 2.88 Å", "Nb": "4 Nb at 2.83 Å and 8 Rh at 2.88 Å [cuboctahedron]", "Si": "8 Rh at 2.46 Å and 4 Si at 2.83 Å"}, "shortest_distances_of_other_pairs_Å": {"Nb–Si": 3.51}, "lowest_mixture_of_other_formulas": [{"formula": "NbRhSi", "space_group": "Pnma", "share_of_atoms": 0.45, "formation_energy_eV_per_atom": -0.934, "structure_is_from": "the Materials Project"}, {"formula": "NbRh4Si2", "space_group": "Pmn2_1", "share_of_atoms": 0.35, "formation_energy_eV_per_atom": -0.809, "structure_is_by_analogy": true}, {"formula": "NbRh3", "space_group": "P6_3/mmc", "share_of_atoms": 0.2, "formation_energy_eV_per_atom": -0.582, "structure_is_from": "the Materials Project"}], "energy_above_that_mixture_meV_per_atom": 90}, "structure": {"cell": {"a": 2.826, "c": 7.027}, "sites": [["Rh", "2g", 0, 0, 0.2948], ["Nb", "1c", 0.5, 0.5, 0], ["Si", "1d", 0.5, 0.5, 0.5]], "relaxed_in": "r²SCAN", "before_relaxation": {"source": "a calculated one from the Alexandria database", "space_group": "P4/mmm", "cell": {"a": 2.852, "c": 7.077}, "sites": [["Rh", "2g", 0, 0, 0.2942], ["Nb", "1c", 0.5, 0.5, 0], ["Si", "1d", 0.5, 0.5, 0.5]]}}, "notes_on_the_results": {"notes": ["No lower state came from starting with parallel or opposed spins."]}, "run_times": {"relaxation_and_ground_state": ["The learned potential PET-MAD, first guess at the structure, which DFT may not use (4 atoms): 15 s on 4 vCPUs (Intel Xeon).", "r²SCAN single point, 11 runs: from 4 s (4 atoms, 648 k-points, light settings) to 16 s (8 atoms, 400 k-points, spin-polarised, light settings) on 4 vCPUs (AMD EPYC), summing to 78 s.", "r²SCAN relaxation (4 atoms, 726 k-points, 5 steps): 8 s on 4 vCPUs (AMD EPYC).", "r²SCAN relaxation (4 atoms, 3,888 k-points, 5 steps): 11 s on 16 vCPUs (AMD EPYC).", "r²SCAN single point with band energies (4 atoms, 768 k-points, bands at 348 k-points): 10 s on 4 vCPUs (AMD EPYC).", "Together these used 10 vCPU-minutes."]}}